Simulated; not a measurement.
{"formula": "IrBi4Br2", "space_group": "C2/m", "property": "relaxed structure and formation energy", "method": {"name": "r²SCAN+rVV10", "program": "dft", "known_error": "On crystals of molecules or chains in our tests, it missed measured formation enthalpies by 0.07 eV per atom and volumes by 3% on average. Its competing phases and elements may have used any of our builds. Put on one zero, their energies agreed within 0.13 meV per atom in nine of ten, but about one magnetic run in fifty ended in another state."}, "notes": ["The values with spin–orbit coupling rest on a further run, with no atom moved. All the others leave it out. In our tests on four compounds of Pb, formation energies lay 0.12 eV per atom below measured enthalpies on average without the coupling, and 0.03 below with it.", "The hull is built from a list of measured and predicted phases of these elements, in the same method. Most of those were relaxed by a learned potential and then loosely by DFT, which in a few left the potential's cell as it was.", "In our tests the cohesive energies of 22 transition metals missed by 0.4 eV per atom on average, and a compound carries its elements' errors in proportion.", "Without spin–orbit coupling, which lowers free atoms of Tl, Pb, Bi and Po, the cohesive energy is too high.", "A label such as Bi1 counts that element's sites, in the structure's order.", "The formation energy is relative to fcc Ir, rhombohedral Bi and solid Br₂.", "Its two gaps alone don't show whether spin–orbit coupling has inverted the bands."], "caution": "Some of these results are doubtful; see the notes after them.", "values": {"formation_energy_eV_per_atom": -0.297, "energy_above_hull_meV_per_atom": 56, "cohesive_energy_eV_per_atom": 3.26, "band_gap_eV": 0.0, "states_at_fermi_level_per_eV_per_atom": 0.07, "unenhanced_sommerfeld_coefficient_mJ_per_K2_per_mol_of_atoms": 0.16, "density_g_per_cm3": 8.96, "volume_Å3_per_atom": 31.44, "magnetic_order": "none", "formation_energy_with_spin_orbit_eV_per_atom": -0.252, "band_gap_with_spin_orbit_eV": 0.15, "dimensions_of_bonding": 1, "is_polar": false, "nearest_neighbours_Å": {"Ir–Bi": 2.78, "Bi–Bi": 2.89, "Bi–Br": 2.93}, "neighbours": {"Ir": "8 Bi at 2.78 to 2.96 Å and 1 Ir at 2.81 Å", "Bi1 and Bi2": "2 Ir at 2.78 to 2.80 Å, 2 Br at 2.93 to 3.08 Å and 1 Bi at 3.36 Å", "Bi3": "2 Bi at 2.89 and 3.35 Å, 2 Ir at 2.89 Å and 1 Br at 3.42 Å [1 more Br at 3.61 Å]", "Bi4": "2 Bi at 2.89 and 3.35 Å and 2 Ir at 2.96 Å", "Br1": "3 Bi (1 at 2.93, 1 at 2.99 and 1 at 3.42 Å, the nearest two 72° apart)", "Br2": "2 Bi at 3.00 and 3.08 Å (67° apart)"}, "lowest_mixture_of_other_formulas": [{"formula": "Ir3Bi12Br2", "space_group": "Fddd", "share_of_atoms": 0.714, "formation_energy_eV_per_atom": -0.187, "structure_is_by_analogy": true}, {"formula": "BiBr3", "space_group": "C2/m", "share_of_atoms": 0.269, "formation_energy_eV_per_atom": -0.814, "structure_is_from": "the Materials Project"}, {"formula": "Ir", "share_of_atoms": 0.017}], "energy_above_that_mixture_meV_per_atom": 56}, "structure": {"cell": {"a": 16.258, "b": 6.635, "c": 9.915, "beta": 124.6}, "sites": [["Ir", "4g", 0, 0.2114, 0], ["Bi", "4i", 0.082, 0, 0.2919], ["Bi", "4i", 0.1638, 0, 0.0479], ["Bi", "4i", 0.3408, 0, 0.81], ["Bi", "4i", 0.4443, 0, 0.1625], ["Br", "4i", 0.1011, 0, 0.7062], ["Br", "4i", 0.3033, 0, 0.4142]], "relaxed_in": "r²SCAN+rVV10", "before_relaxation": {"source": "a calculated one, made by putting other elements into a structure from the Materials Project or the Crystallography Open Database and relaxing it with the learned potential PET-OMat", "space_group": "C2/m", "cell": {"a": 17.182, "b": 6.857, "c": 11.6, "beta": 131.22}, "sites": [["Ir", "4g", 0, 0.2103, 0], ["Bi", "4i", 0.0741, 0, 0.2633], ["Bi", "4i", 0.1712, 0, 0.0851], ["Bi", "4i", 0.3425, 0, 0.7832], ["Bi", "4i", 0.4427, 0, 0.1195], ["Br", "4i", 0.1186, 0, 0.7799], ["Br", "4i", 0.3029, 0, 0.4282]]}}, "notes_on_the_results": {"notes": ["DFT reaches this structure both by itself and after a learned potential has taken the relaxation's first steps. No distortion of lower symmetry was looked for, except any that an order of spins or orbitals brings, so the crystal may be unstable against one.", "The states at the Fermi level are averaged over about 0.1 eV. Its bands overlap so little that this average may be what gives it most of them, so they and the Sommerfeld coefficient are only rough.", "The crystal's relaxation moved far from the starting structure.", "The strongest bonds, judged by their lengths, form chains, and the shortest contact between those is Bi–Br at 3.42 Å.", "Another structure of this formula, one from our own calculations in space group I4/m, lies 16 meV per atom above the crystal.", "No moments survive from a start with parallel spins.", "Any gap is under 0.05 eV, as the valence and conduction bands touch or nearly do.", "Its bands, in r²SCAN+rVV10, touch or overlap only slightly, and that functional can close a real gap."]}, "run_times": {"relaxation_and_ground_state": ["The learned potential PET-MAD, first guess at the structure, which DFT may not use (14 atoms): 14 s on 4 vCPUs (AMD EPYC).", "r²SCAN+rVV10 single point (14 atoms, 24 k-points, spin-polarised): 35 s on 4 vCPUs (Intel Xeon).", "r²SCAN+rVV10 single point, 5 runs (14 atoms): from 4 s (72 k-points, light settings) to 18 s (128 k-points) on 16 vCPUs, summing to 51 s.", "r²SCAN+rVV10 relaxation, 6 runs (14 atoms): from 13 s (192 k-points, 4 steps) to 53 s (36 k-points, spin-polarised, 15 steps) on 16 vCPUs, summing to 2.5 min.", "r²SCAN+rVV10 single point with band energies, 3 runs (14 atoms, 96 k-points): from 7 s (bands at 15 k-points) to 25 s (bands at 180 k-points) on 16 vCPUs, summing to 50 s.", "r²SCAN+rVV10 single point with density of states (14 atoms, 45 k-points, 360-point k-mesh for the density of states): 14 s on 16 vCPUs (AMD EPYC).", "r²SCAN+rVV10+SOC single point with density of states (14 atoms, 45 k-points, 360-point k-mesh for the density of states): 76 s on 16 vCPUs (Intel Xeon).", "r²SCAN+rVV10+SOC single point with band energies, 2 runs (14 atoms, 45 k-points): 16 s (with a search for the band edges over many further k-points) and 39 s (bands at 10 k-points) on 16 vCPUs.", "Together these used 1.8 vCPU-hours."]}}